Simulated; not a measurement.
{"formula": "MgTi2O2(PO4)2", "space_group": "P2_1/c", "property": "refractive index and optical absorption", "method": {"name": "r²SCAN by independent particles, moved to HSE06's gap, without excitons, local fields, phonons or spin–orbit coupling", "program": "dft", "known_error": "In our tests on 54 crystals with direct gaps over 1.2 eV, it missed the refractive index measured below the gap by 3% on average, while Abbe numbers were about a quarter too high, and absorption near the edge was often only half the measured."}, "notes": ["The onsets share the error of HSE06's gap. In our tests on 35 oxides of early transition metals to which it gave over 4 eV, HSE06's gap was always wider than the measured one, mostly an edge of absorption, by 1.0 eV on average.", "Coordinates of k are in the reciprocal axes of the conventional cell.", "The remaining notes are on the crystal's structure and ground state.", "In a wide-gap oxide of Ti, V, Nb, Ta, Mo or W, the gap in r²SCAN is typically 0 to 15% below the measured edge of absorption, by our tests."], "structure": {"cell": {"a": 7.36, "b": 7.404, "c": 7.323, "beta": 119.47}, "sites": [["Mg", "2a", 0, 0, 0], ["Ti", "4e", 0.2665, 0.2225, 0.793], ["P", "4e", 0.2444, 0.6216, 0.9947], ["O", "4e", 0.0593, 0.7481, 0.4134], ["O", "4e", 0.2139, 0.0034, 0.3136], ["O", "4e", 0.2313, 0.1607, 1.0015], ["O", "4e", 0.2592, 0.5083, 0.1768], ["O", "4e", 0.443, 0.7336, 0.0716]], "relaxed_in": "r²SCAN", "starting_structure": "a calculated one from the Materials Project"}, "values": {"refractive_index_at_long_wavelengths": 1.85, "electronic_permittivity": 3.41, "refractive_index_at_589_nm": 1.89, "refractive_index_at_589_nm_by_polarisation": {"at 42° from a": 1.82, "along b": 1.83, "at 13° from c": 2.0}, "birefringence_at_long_wavelengths": 0.168, "birefringence_at_589_nm": 0.185, "abbe_number": 32, "onset_of_direct_absorption_at_1_per_μm_eV": 5.19, "onset_above_band_gap_eV": 0.12, "onset_of_direct_absorption_at_10_per_μm_eV": 5.45, "direct_absorption_at_589_nm_per_μm": 0, "efficiency_of_an_ideal_solar_cell_0.5_μm_thick_by_direct_absorption_percent": 0.0}, "ground_state": {"method": "r²SCAN", "program": "dft", "energy_above_hull_meV_per_atom": 0, "magnetic_order": "none"}, "notes_on_the_results": {"notes": ["Every transition is moved up by 1.38 eV, which makes the least direct gap 5.18 eV, as in HSE06. The band gap in HSE06 is 5.07 eV, and without phonons nothing is absorbed between the two.", "The transition across r²SCAN's least direct gap, at a point near k = (0.5, 0.4, 0), is weak: its Kane energy 2|p|²/m is 0.12 eV, as a mean over polarisations. That is summed over the 2 transitions within about 0.03 eV of the lowest. The first transition at that point whose mean Kane energy is 1 eV or more lies 0.88 eV higher.", "The polarisations' onsets lie close together: their spread, from where one reaches 1 per μm to where all do, is 0.03 eV.", "Up to 12 eV, the mean ε₂, smoothed, has peaks of 5.1 at 6.3 eV and 2.6 at 9.2 eV."]}, "run_times": {"this_property": ["HSE06 single point with band energies (30 atoms, 20 k-points, bands at 3 k-points): 28 s on 16 vCPUs (AMD EPYC).", "r²SCAN single point with independent-particle optics, 2 runs (30 atoms, 60 k-points): 22 s (1 k-point for the optics, 69 empty bands) and 3.7 min (100 empty bands) on 16 vCPUs (AMD EPYC).", "Together these used 72 vCPU-minutes."]}}